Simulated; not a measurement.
{"formula": "Ca2CoWO6", "space_group": "R3", "property": "altermagnetism and spin splitting", "method": {"name": "r²SCAN+U (U = 2.3 eV on Co and 3 eV on W)", "program": "dft", "known_error": "Its classing of a given order agreed with a second analysis for all 137 antiferromagnets in our tests, so it is as sure as the calculated order and structure."}, "notes": ["In the calculated order, spins are opposed in half of the Co–Co pairs at 5.51 Å and in all at 7.79 Å. The real crystal's pattern can be another.", "The values leave out spin–orbit coupling.", "The remaining notes are on the crystal's structure and ground state.", "In our tests on oxides, the gap in r²SCAN with a U missed measured ones by 0.5 eV on average, and was about as often too wide as too narrow.", "r²SCAN+U can choose the wrong magnetic order, or give one to a crystal that really has none."], "structure": {"cell": {"a": 5.512, "c": 13.493}, "sites": [["Ca", "3a", 0, 0, 0], ["Ca", "3a", 0, 0, 0.5027], ["Co", "3a", 0, 0, 0.2388], ["W", "3a", 0, 0, 0.7358], ["O", "9b", 0.0114, 0.4241, 0.4776], ["O", "9b", 0.0937, 0.7354, 0.3152]], "relaxed_in": "r²SCAN+U (U = 2.3 eV on Co and 3 eV on W)", "starting_structure": "a calculated one from the Materials Project"}, "values": {"is_altermagnet": false, "largest_spin_moment_within_a_sphere_μB": 2.6}, "ground_state": {"method": "r²SCAN+U", "program": "dft", "energy_above_hull_meV_per_atom": 27, "magnetic_order": "antiferromagnetic"}, "notes_on_the_results": {"notes": ["It isn't an altermagnet, since a translation takes one spin's atoms to the other's, which makes the two spins' bands the same at every k-point. None of the orders that were searched is one.", "The remaining notes are on the crystal's structure and ground state.", "The crystal lies 27 meV per atom above another structure of this formula, a measured one (COD 7222332) in space group P2_1/c."]}}